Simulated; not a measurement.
{"formula": "Zn3(BO3)(PO4)", "space_group": "Cm", "property": "barrier to an ion's migration", "of": {"ion": "Zn", "charge": 2, "mechanism": "vacancy", "path": "the easiest"}, "method": {"name": "HSE06 in a supercell, on paths from nudged elastic bands in the learned potential PET-MAD", "program": "The DFT code, with UPET 0.3.1 and ASE 3.30 for the paths", "known_error": "In our tests on 21 barriers of charged defects in insulators, nearly all of them vacancies, HSE06 missed the measured one by 0.16 eV on average and was too low in 17, where r²SCAN missed by 0.13 eV."}, "notes": ["The barrier is the least energy, above the lowest form of one isolated vacancy, at which the hops that were found join into an endless path. The energy to make the vacancy, its binding to other defects, and zero-point motion are left out.", "The supercell has 48 atoms and repeats every 8.0 Å, with the crystal's lattice held. The vacancy is made by removing Zn²⁺, against a uniform background charge, so no polaron goes with it. The lattice is r²SCAN's, and HSE06's own could give another barrier. The potential has no notion of charge, so its own energies may be those of another charge.", "The potential's own figures come from structures that the learned potential PET-MAD relaxed and DFT didn't. The potential was trained on r²SCAN, and has no notion of charge.", "HSE06 samples the supercell's whole zone with one special k-point.", "The limiting hop is that of DFT's path, and needn't be the one that sets the potential's own barrier.", "An element's sites are numbered in the order in which the structure lists them.", "The search follows a limited number of forms and hops, and can miss a lower path.", "Fixed settings of the search for hops, unless a run says otherwise: BFGS relaxes the defect's forms to 0.015 eV/Å or for 150 steps, whichever comes first. Each hop is first relaxed halfway along, in up to 5 of the roomiest ways past the atoms in between. Only hops that may bear on a barrier, and a few more, get a band, by one of those ways. Another way gets one only if its middle lies below that band's top, so a lower way can be missed. A band starts with 5 to 9 images between its ends, and has springs of 1 eV/Å² and the improved tangent. FIRE moves it to 0.3 eV/Å or for 25 steps, and then, with its top image climbing and looser limits for the others, to 0.04 eV/Å or for 80 steps. A band that passes a resting place is split there. A top image that hasn't settled is then moved on its own, by BFGS. A hop is given up if its ends relax to other places, if over 0.12 eV/Å is left on its top image, or if an atom jumps over 2.2 Å between images. In a larger cell BFGS relaxes each form and saddle to 0.01 eV/Å or for 110 steps, with a saddle kept from moving along its unstable mode, or along its band if none is found. It counts as lost there if its fastest atom's distance to one of its 4 nearest neighbours changes by over 0.3 Å. Any band still running 120 minutes into the search is stopped, and so is any relaxation at 180 minutes.", "Fixed settings of the denser bands in PET-MAD: up to 12 hops that still have no saddle, and may decide the easiest path or the barrier that was asked for, get such bands from two starts, and keep the lower. Those have 7 to 35 images between their ends, whatever number the run has set, and springs of 5 eV/Å². FIRE moves them whole for up to 250 steps, and only then do their top images climb, by BFGS. They are given up 220 minutes into the search, and in this potential the search's other two limits on time are 180 minutes longer than usual.", "Fixed settings of DFT's correction of a hop: it takes up to 10 quasi-Newton steps, which start from the potential's force constants and move no atom over 0.2 Å. They end once the next is predicted to change the energy by under 0.02 eV, or 0.06 after the last that is allowed, and that change is added. A saddle whose first forces reach 0.15 eV/Å (rms) is also tested by a step off it, if any step is left. HSE06 takes its own such steps after the semilocal functional's, from that one's geometry and force constants wherever it has settled the cell.", "The remaining notes are on the crystal's structure and ground state.", "The gap in r²SCAN is typically 20 to 30% too narrow, by our tests."], "caution": "Some of these results are doubtful; see the notes after them.", "values": {"barrier_eV": 0.79, "path_crosses_the_crystal": "in the (2 0 −1) plane", "hops_calculated_in_DFT": [{"between": "Zn2 and Zn2", "length_Å": 3.49, "direction": "along b", "saddle_above_the_lowest_form_eV": 0.66}, {"between": "Zn1 and Zn3", "length_Å": 3.44, "saddle_above_the_lowest_form_eV": 0.76}, {"between": "Zn1 and Zn3", "length_Å": 3.17, "direction": "along ⟨212⟩", "saddle_above_the_lowest_form_eV": 0.79}, {"between": "Zn2 and Zn3", "length_Å": 3.09, "saddle_above_the_lowest_form_eV": 0.83}, {"between": "Zn1 and Zn3", "length_Å": 3.42, "saddle_above_the_lowest_form_eV": 1.13}], "neighbours_of_the_moving_ion": {"at_the_limiting_saddle": "3 O at 1.88 to 1.98 Å, 2 more O at 2.47 to 2.52 Å and 2 B at 2.58 to 2.88 Å", "nearest_other_atom_there": "O at 2.67 Å", "nearest_O_there_had_they_not_moved": "1.70 to 1.91 Å", "nearest_O_when_it_is_on_its_lattice_site": "5 at 1.98 to 2.13 Å"}, "by_the_learned_potential_alone": {"barrier_without_size_correction_eV": 0.77, "energies_along_the_limiting_hop_without_size_correction_eV": [0.0, 0.07, 0.42, 0.67, 0.63, 0.68, 0.56, 0.4, 0.37], "limiting_hop_bows_by_Å": 0.3}}, "structure": {"cell": {"a": 9.727, "b": 12.738, "c": 4.891, "beta": 119.86}, "sites": [["Zn", "4b", 0, 0.1089, 0], ["Zn", "4b", 0.02, 0.363, 0.9976], ["Zn", "4b", 0.1911, 0.2493, 0.6926], ["B", "4b", 0.3603, 0.287, 0.3623], ["P", "2a", 0.1953, 0, 0.6937], ["P", "2a", 0.6498, 0, 0.6013], ["O", "2a", 0.0482, 0, 0.3604], ["O", "2a", 0.1471, 0, 0.95], ["O", "2a", 0.5678, 0, 0.2373], ["O", "2a", 0.8303, 0, 0.7387], ["O", "4b", 0.0996, 0.4003, 0.7034], ["O", "4b", 0.2087, 0.2825, 0.3156], ["O", "4b", 0.2918, 0.1005, 0.7286], ["O", "4b", 0.3864, 0.2798, 0.1091], ["O", "4b", 0.4886, 0.294, 0.6638]], "relaxed_in": "r²SCAN", "starting_structure": "a measured one from the Crystallography Open Database"}, "ground_state": {"method": "r²SCAN", "program": "dft", "energy_above_hull_meV_per_atom": 5, "magnetic_order": "none"}, "notes_on_the_results": {"notes": ["As the potential relaxes it in this supercell, without DFT, the vacancy is lowest at Zn1. It is 0.34 eV higher at Zn2 and 0.37 eV higher at Zn3.", "The path that was followed crosses the crystal along [102]. With other hops, which only the potential followed here and puts no higher than the limiting one, a path crosses the crystal in the (2 0 −1) plane.", "The barrier isn't corrected for the strain between the defect and its periodic copies, which is often worth 0.1 eV. The potential's correction, from a cell of 288 atoms (16.0 Å), wasn't applied, since not every form and saddle could be followed into that cell. By a sum over point charges, the charge's interaction with its copies makes the barrier too high by about 1.0 eV divided by the static permittivity, which wasn't calculated.", "In the potential, and before any correction for the cell's size, the limiting hop has a resting place on the way, 0.05 eV below the saddle.", "For comparison, r²SCAN by the DFT code puts the limiting saddle 0.79 eV above the same form of the vacancy, in the same supercell, where HSE06 has 0.79.", "On the vacancy as r²SCAN had relaxed it, HSE06 found forces of 0.22 eV/Å (rms), and took 1 step, which moved atoms by up to 0.04 Å. On the saddle as r²SCAN had relaxed it, HSE06 found forces of 0.22 eV/Å (rms), and took 1 step, which moved atoms by up to 0.03 Å.", "Of 10 candidate hops, the potential has a finished band for 8. With no correction for the cell's size, it has the limiting hop's top at 0.68 eV. The lowest hops that this calculation left to the potential are one from Zn1 to Zn1, of 2.78 Å along b, with its top at 0.29 eV; one from Zn1 to Zn2, of 3.24 Å, at 1.05 eV; one from Zn2 to Zn3, of 3.28 Å, at 1.22 eV. Those with no finished band include one from Zn2 to Zn3, of 3.12 Å, whose roughly relaxed middle lies at 1.51 eV.", "HSE06's barrier was sought only for the easiest path. In the semilocal functional, the easiest path takes 0.79 eV, and joining hops into one network in all three directions takes 1.15 eV, by a calculation that rests partly on structures which only the potential relaxed.", "In the supercell the potential has 0.68 eV for the saddle that limits its own easiest path, and on the same structures, with no atom moved, a second potential, PET-OMat, has 0.67 eV."]}, "run_times": {"this_property": ["HSE06 single point, 18 runs: from 11 s to 21 s (both of those: 47 atoms, 1 k-point, charged cell) on 16 vCPUs (AMD EPYC), summing to 5.1 min.", "r²SCAN single point, 22 runs: from 7 s (47 atoms, 1 k-point, charged cell) to 13 s (24 atoms, 18 k-points) on 4 vCPUs (AMD EPYC), summing to 3.4 min.", "The learned potential PET-MAD, relaxations and nudged elastic bands for a vacancy's hops, then single points of the smaller cell in PET-OMat (47 atoms, at least 8 paths, minima and saddles relaxed again with 287 atoms): 6.8 min on 16 vCPUs (AMD EPYC).", "The learned potential PET-MAD, finite-difference Hessian to precondition DFT's steps, 6 runs (47 atoms): 30 to 32 s each on 4 vCPUs (Intel Xeon), summing to 3.0 min.", "Together these used 3.6 vCPU-hours."]}}